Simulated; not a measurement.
{"formula": "Cu2HgSiTe4", "space_group": "I-42m", "property": "vacancy", "of": {"defect": "Si vacancy", "ends_as": "Cu on Si's site, 4.2 Å from a vacancy of Cu", "charge": 0}, "method": {"name": "r²SCAN+rVV10 supercell, relaxed in a fixed cell", "program": "dft", "known_error": "In 25 pure metals the vacancy's energy was 0.3 eV from the measured one on average and up to 1.1 eV off, and five vacancies other than O's in compounds with a gap were 0.2 to 1.1 eV too low; no alloy or metallic compound was checked, and of magnetic compounds only two oxides, whose O vacancies were 0.3 and 0.9 eV too high."}, "notes": ["It is in a supercell of 64 atoms that repeats every 12.2 Å.", "In the compound the chemical potential of Si is at most its element's, and wherever it is lower, the vacancy costs less by as much.", "This functional tends to spread holes that may really be localised, with a distortion and a deep level, and no starting structure was made to localise a single one.", "Only the neutral defect was calculated, though in a crystal with a gap a charged one may cost less.", "The values leave out spin–orbit coupling.", "The remaining notes are on the crystal's structure and ground state.", "The ground state's two gaps alone don't show whether spin–orbit coupling has inverted the bands.", "r²SCAN+rVV10 puts Cu's and Ag's filled d levels too high, so such a compound's gap is typically 0.6 to 1.1 eV too narrow, and can close.", "With spin–orbit coupling a gap in r²SCAN+rVV10 is usually too narrow, unless the bands are inverted, so it needn't be nearer the real one than the gap without."], "caution": "Some of these results are doubtful; see the notes after them.", "structure": {"cell": {"a": 6.116, "c": 11.78}, "sites": [["Cu", "4d", 0, 0.5, 0.25], ["Hg", "2a", 0, 0, 0], ["Si", "2b", 0, 0, 0.5], ["Te", "8i", 0.2295, 0.2295, 0.3646]], "relaxed_in": "r²SCAN+rVV10", "starting_structure": "a calculated one from the Materials Project"}, "values": {"formation_energy_with_its_atom_put_in_its_element_eV": 0.81, "the_same_with_no_atom_moved_eV": 1.97, "element_as": "Si (space group Fd-3m)", "change_of_net_moment_muB": 0.0}, "ground_state": {"method": "r²SCAN+rVV10", "program": "dft", "energy_above_hull_meV_per_atom": 0, "magnetic_order": "none"}, "notes_on_the_results": {"notes": ["The energy with no atom moved is rough, since it adds the gain by relaxing as found on the relaxation's coarser k-points.", "Relaxing moves the nearest atoms: 4 Te by 0.02 Å inwards on average. One Cu atom moves into the empty site and leaves its own, so the defect is an antisite, 4.2 Å from a vacancy of Cu. The distances that shorten by 0.4 Å or more, to under 3.6 Å, are 1 Cu–Te from 6.52 to 2.52 Å, 1 Cu–Te from 4.87 to 2.53 Å and 1 Cu–Te from 5.03 to 2.54 Å.", "The crystal's gap in r²SCAN+rVV10 is 0.30 eV, and the vacancy leaves 4.0 holes in the valence band or near it. Electrons or holes crowd the band of so small a cell, and an estimate of that, 0.23 eV, has been taken off the energy. Even so, the vacancy's energy can lie 0.5 eV from a lone one's.", "A learned potential (PET-OMat) gave DFT its first guess, and found no other low minimum by pushing the atoms around this vacancy. Five further starting structures for DFT had a new bond or two between the vacancy's anions, or one anion moved into the empty site. Those gave no clearly lower form. The potential also relaxed nearby atoms of other elements into the empty site. Only its lowest result was a further starting structure for DFT, with one Cu moved in from 4.2 Å away. That led to the lowest form. No run began with a new bond between the anions around the site that the Cu left, which might lower the form with the moved Cu. A form with the site still empty could persist behind a barrier, which wasn't calculated. Such a search can miss a still lower form. Also relaxed: the same site from its first guess, 0.63 eV higher (its largest move is Hg's 0.24 Å and its shortest new contact is Te–Te at 3.57 Å)."]}, "run_times": {"this_property": ["The learned potential PET-OMat, relaxations of a supercell with a vacancy (63 atoms, 1 defect position): 21 s on 16 vCPUs (AMD EPYC).", "r²SCAN+rVV10 relaxation in a fixed cell, 6 runs (63 atoms, 9 k-points): from 58 s (8 steps) to 3.7 min (12 steps) on 16 vCPUs, summing to 12 min.", "r²SCAN+rVV10 single point, 14 runs (63 atoms): from 16 s (9 k-points) to 2.5 min (9 k-points, spin-polarised) on 16 vCPUs, summing to 20 min.", "r²SCAN+rVV10 single point (8 atoms, 72 k-points): 6 s on 4 vCPUs (AMD EPYC).", "r²SCAN+rVV10 relaxation in a fixed cell, 2 runs (9 k-points): 70 s (64 atoms, 5 steps) and 5.3 min (63 atoms, 6 steps) on 16 vCPUs.", "r²SCAN+rVV10 single point, 5 runs (63 atoms): from 50 s (9 k-points, spin-polarised) to 6.5 min (3×3×3 k-mesh) on 16 vCPUs, summing to 18 min.", "Together these used 15 vCPU-hours.", "Its runs, timed or not, include those on the perfect crystal, but not any shared ones behind its element's energy.", "Besides those, the learned potential PET-OMat, relaxations with an atom of another element moved into the empty site: 3 min on 16 vCPUs (Intel Xeon), for 64 vacancies at once."]}}